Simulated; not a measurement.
{"formula": "C12H19O4P", "space_group": "P2_1", "property": "band gap", "method": {"name": "HSE06, without phonons or spin–orbit coupling, but for the values that name the coupling", "program": "dft", "known_error": "In our tests on crystals of molecules or rare-gas atoms, HSE06's gap was 2 to 4.6 eV narrower than our G₀W₀'s and 3.8 narrower than one measured band gap, though 0.3 above one edge of absorption."}, "notes": ["Coordinates of k are in the reciprocal axes of the conventional cell."], "caution": "The crystal's structure or ground state is in some doubt; see the notes after the results.", "structure": {"cell": {"a": 9.753, "b": 6.434, "c": 10.409, "beta": 99.71}, "sites": [["C", "2a", 0.0391, 0, 0.1771], ["C", "2a", 0.0166, 0.2782, 0.8399], ["C", "2a", 0.0666, 0.2836, 0.6089], ["C", "2a", 0.1017, 0.2159, 0.7374], ["C", "2a", 0.1026, 0.6235, 0.1589], ["C", "2a", 0.1432, 0.2232, 0.5144], ["C", "2a", 0.2154, 0.0817, 0.7654], ["C", "2a", 0.253, 0.0851, 0.5455], ["C", "2a", 0.2905, 0.0079, 0.6719], ["C", "2a", 0.3444, 0.6362, 0.6407], ["C", "2a", 0.4011, 0.842, 0.7011], ["C", "2a", 0.4635, 0.4023, 0.3446], ["H", "2a", 0.0202, 0.8887, 0.4174], ["H", "2a", 0.1199, 0.0149, 0.263], ["H", "2a", 0.086, 0.0429, 0.0929], ["H", "2a", 0.0839, 0.2708, 0.9346], ["H", "2a", 0.0437, 0.6112, 0.8144], ["H", "2a", 0.0641, 0.4647, 0.1419], ["H", "2a", 0.1159, 0.2834, 0.4161], ["H", "2a", 0.1615, 0.6634, 0.0819], ["H", "2a", 0.1736, 0.6267, 0.2522], ["H", "2a", 0.2517, 0.5882, 0.6787], ["H", "2a", 0.3104, 0.0338, 0.4706], ["H", "2a", 0.3158, 0.6495, 0.5348], ["H", "2a", 0.3872, 0.4446, 0.0429], ["H", "2a", 0.3821, 0.2894, 0.3093], ["H", "2a", 0.4254, 0.8347, 0.1035], ["H", "2a", 0.4277, 0.5556, 0.3083], ["H", "2a", 0.423, 0.8188, 0.8062], ["H", "2a", 0.4222, 0.5133, 0.6622], ["H", "2a", 0.4762, 0.405, 0.4508], ["P", "2a", 0.372, 0.113, 0.9938], ["O", "2a", 0.251, 0.0081, 0.8949], ["O", "2a", 0.3174, 0.3271, 0.0291], ["O", "2a", 0.3823, 0.9735, 0.1164], ["O", "2a", 0.4936, 0.628, 0.0586]], "relaxed_in": "r²SCAN+rVV10", "starting_structure": "a measured one from the Crystallography Open Database"}, "values": {"band_gap_eV": 5.52, "gap_type": "indirect, but nearly direct", "valence_top_at": "zone-boundary point k = (0.5, 0, 0)", "conduction_bottom_at": "Γ", "least_direct_gap_eV": 5.54, "least_direct_gap_at": "Γ", "band_gap_with_spin_orbit_eV": 5.52}, "ground_state": {"method": "r²SCAN+rVV10", "program": "dft", "energy_above_hull_meV_per_atom": 85, "band_gap_eV": 4.73, "magnetic_order": "none"}, "notes_on_the_results": {"notes": ["Spin–orbit coupling doesn't change the gap in r²SCAN on this structure, and so is taken not to change HSE06's.", "The remaining notes are on the crystal's structure and ground state.", "The crystal's relaxation moved far from the starting structure.", "Its volume ends 9% smaller and its cell's c ends 7% shorter than in the measured structure from which it began. The calculation leaves out thermal and zero-point expansion."]}, "run_times": {"this_property": ["HSE06 single point with band energies (72 atoms, 12 k-points, bands at 6 k-points): 62 s on 16 vCPUs (Intel Xeon).", "r²SCAN single point, 2 runs (72 atoms): 22 s (18 k-points) and 36 s (60 k-points) on 16 vCPUs (Intel Xeon).", "r²SCAN single point with band energies, 2 runs (72 atoms, 18 k-points): 27 s (bands at 20 k-points) and 43 s (bands at 44 k-points) on 16 vCPUs (Intel Xeon).", "r²SCAN+SOC single point with band energies (72 atoms, 18 k-points, with a search for the band edges over many further k-points): 5.1 min on 16 vCPUs (Intel Xeon).", "Together these used 2.2 vCPU-hours.", "Of these, the runs added for a study of the band edges with spin–orbit coupling (methods run: r²SCAN, r²SCAN+SOC) used 1.9 vCPU-hours.", "A calculation may also rest on runs that weren't added for it."]}}